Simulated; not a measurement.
{"step": "Ir(C2H4)2(acac)* → Ir(C2H4)(acac)* + C2H4*", "abbreviations": {"acac": "acetylacetonate, C5H7O2"}, "face": "Ir(111)", "about": "Part of a network of reactions for the thermal atomic layer deposition of Ir on itself. The slab was cut from the crystal at rev-vdW-DF2's lattice (a = 3.859 Å), and is 11.1 Å thick, with its lowest 67% of atoms held. In rev-vdW-DF2's tests of this slab with Cl, CO and an adatom, a finer k-mesh than the energies' moved an energy of adsorption by up to 0.02 eV (1.0%), a wider cell (where the site was the same) by 0.05 eV (2.3%), and more held layers by 0.06 eV (2.9%), where the percentages are of those energies' mean size.", "method": "Plane-wave PAW DFT in our DFT code. rev-vdW-DF2 made the structures and vibrations, from starts that learned potentials proposed, and r²SCAN+rVV10, optB88-vdW and RPBE are single points on those structures. optB88-vdW is close kin to rev-vdW-DF2, so their agreement shows little, and RPBE has no dispersion, so it binds large fragments too weakly. A star marks what is adsorbed. Each fragment is alone in its cell on a clean face, where a film that grows is crowded and rough. Energies are electronic, with no zero-point energy unless they say so. The slab is Ir150, with its lowest 100 atoms held, in a cell of 1.61 nm² by 30 Å, with a dipole correction. Its k-mesh is 2×2 shifted for structures and 3×3 shifted for energies, which are extrapolated from a Gaussian smearing of 0.2 eV. Each energy had a search for lower electronic states. rev-vdW-DF2's also tested for a magnet, and the other methods have spin only where it found one. Wavenumbers are with the slab held still, so by the reduced mass the stretch of a bond to one of its atoms is too low, by up to about half where that atom is much the lighter. Reactants and products are each at their lowest found, and apart, from runs that aren't among those timed here. For a metal complex that any cycle doses, a whole silane, H2, O2, O3 and N2O, that is only among the forms in which it lands from the gas. Free molecules and solids were relaxed in rev-vdW-DF2 too, in cells and meshes of their own, and each method has one cutoff for them and the slab. Atoms count as bonded within 1.22 times the sum of their covalent radii plus 0.1 Å, and hollows of different stacking aren't told apart.", "search": "The learned potential PET-MAD began 32 scans, and refined the lowest. Another learned potential climbed from 32 copies of the lowest tops. DFT tried 2 of the lowest paths, and a lower one may exist. Moves between sites and conformers are taken to be faster than the step. One calculator jumped between all these structures, which is the likely cause of any warning on its trajectory's energy.", "known_errors": ["Against 15 barriers of small molecules on Ru, Rh, Ir and NiAl, derived from measurements (three are those of functionals that match molecular beams, one of them RPBE), the mean absolute error was 0.41 eV (46% of the mean size) in rev-vdW-DF2, 0.50 (55%) in r²SCAN+rVV10, 0.35 (39%) in optB88-vdW and 0.16 (18%) in RPBE. On average rev-vdW-DF2 put the 7 from the gas 0.56 eV (77%) too low, the 5 splittings on the surface 0.29 eV (31%) too low and the 3 recombinations 0.28 eV (22%) too high. In rev-vdW-DF2, 29 differences between them of over 0.2 eV (0.87 on average) were 58% off, and 86% had the right sign. So rev-vdW-DF2 missed our pass mark (0.2 eV and 25%, with differences under 50% off and 85% right in sign). RPBE met it. Trends between faces are barely tested. No measured case had a halogen, a precursor or a large ligand, or was on Mo or a silicide.", "In all 26 whole reactions that were checked against tabulated enthalpies (of metal halides, carbonyls and RuO₄), all four methods put the way from the gaseous precursor to the film too far uphill, by a mean 1.6 to 1.9 eV a molecule (47% to 57% of the mean size). Their spread doesn't show this error, and how it's shared among the steps is unknown.", "A random 162 steps were searched again on PET-MAD alone, about three times as hard and from another seed. In rev-vdW-DF2 its top was over 0.1 eV lower (about 14% of a typical barrier) in 24, and that much higher in 11. Only 10 of the lower ones were converged saddles that lead to the products, and those were at most 0.5 eV lower.", "As a test of the program alone, VASP made r²SCAN+rVV10 single points on the same structures for 1099 steps of smaller fragments without spin. Its barriers differed from our DFT code's by a mean 0.004 eV (0.6% of their mean size), and by at most 0.03."], "outcome": "The top is a saddle that was converged on DFT's forces, with a negative curvature along its mode. DFT relaxations from its two sides gave the structures before and after it. Those could stop at 0.05 eV/Å, so either may be a shelf and no true minimum. It's the highest point of a path of several stages, not all of which DFT followed. The reactants are still whole on both sides of this saddle, so it only changes how they're bound. A further search went on from there towards the products, and its top lies 0.04 eV lower in rev-vdW-DF2.", "top_above_the_reactants_eV": {"rev-vdW-DF2": 0.41, "r²SCAN+rVV10": 0.39, "optB88-vdW": 0.46, "RPBE": 0.54, "range": "0.15 eV, 33% of their mean size (0.07 eV without RPBE)"}, "top_above_the_free_molecule_eV": {"rev-vdW-DF2": -2.07, "r²SCAN+rVV10": -2.67, "optB88-vdW": -2.02, "RPBE": 0.87, "range": "3.54 eV, 186% of their mean size (0.65 eV without RPBE)", "signs": "differ, but only by RPBE's"}, "reaction_energy_eV": {"rev-vdW-DF2": -0.75, "r²SCAN+rVV10": -0.84, "optB88-vdW": -0.67, "RPBE": -0.84, "range": "0.17 eV, 22% of their mean size (0.17 eV without RPBE)", "signs": "agree"}, "rates": {"about": "By transition-state theory, at kT/h over the highest in free energy of the top and the two sides, with no tunnelling, diffusion or count of equivalent paths. Where two fragments meet, a constant is per site, and is to be multiplied by both coverages. The adsorbate's atoms vibrate harmonically on a rigid slab, with imaginary modes and those under 50 cm⁻¹ raised to that, which understates the entropy of what is loosely bound.", "°C": [200, 300, 400], "forward": {"rev-vdW-DF2_zero_point_change_to_the_top_eV": -0.05, "rev-vdW-DF2_prefactor_over_the_top_at_300_°C_per_s": "4.1e+12", "log10_rate_constant_per_s": {"rev-vdW-DF2": [8.7, 9.4, 9.9], "r²SCAN+rVV10": [9.0, 9.6, 10.1], "optB88-vdW": [8.2, 9.0, 9.6], "RPBE": [7.4, 8.3, 9.0], "range": [1.6, 1.3, 1.1], "range_without_RPBE": [0.8, 0.6, 0.5]}}, "backward": {"rev-vdW-DF2_zero_point_change_to_the_top_eV": 0.02, "rev-vdW-DF2_prefactor_over_the_top_at_300_°C_per_s": "1.0e+12", "log10_rate_constant_per_s": {"rev-vdW-DF2": [-0.6, 1.6, 3.1], "r²SCAN+rVV10": [-1.3, 1.1, 2.7], "optB88-vdW": [-0.2, 1.9, 3.4], "RPBE": [-2.8, -0.3, 1.6], "range": [2.6, 2.2, 1.8], "range_without_RPBE": [1.1, 0.8, 0.7]}}, "from_the_gas": {"about": "Of an ideal gas that is trapped at every collision, and then either leaves or takes this step, on 15 sites a nm².", "collisions_per_site_and_s_at_10_Pa": [4300.0, 3900.0, 3600.0], "log10_chance_per_collision": {"rev-vdW-DF2": [0.0, 0.0, 0.0], "r²SCAN+rVV10": [0.0, 0.0, 0.0], "optB88-vdW": [0.0, 0.0, 0.0], "RPBE": [-16.5, -14.9, -13.7], "range": [16.5, 14.9, 13.7], "range_without_RPBE": [0.0, 0.0, 0.0]}}}, "in_rev-vdW-DF2": {"apart": {"Ir(C2H4)2(acac)*": "Ir to 3 Ir; C to 1 Ir (×2); O to 1 Ir", "Ir(C2H4)(acac)*": "Ir to 3 Ir; C to 1 Ir (×2); O to 1 Ir", "C2H4*": "C to 1 Ir (×2)"}, "along_the_path": {"before": {"eV_against_the_top_on_the_structures_mesh": -0.25, "parting_Ir1–C5_Å": 2.17, "bonded": "Ir to 2 Ir; C to 1 Ir (×3); H to 1 Ir; O to 1 Ir"}, "top": {"eV_against_the_top_on_the_structures_mesh": 0.0, "parting_Ir1–C5_Å": 2.16, "bonded": "Ir to 2 Ir; C to 1 Ir (×3); O to 1 Ir"}, "after": {"eV_against_the_top_on_the_structures_mesh": -0.45, "parting_Ir1–C5_Å": 2.16, "bonded": "Ir to 3 Ir; C to 1 Ir (×3); O to 1 Ir"}}, "at_the_top": {"bonds_to_the_slab_Å": {"Ir1–Ir(s)": [2.67, 2.68], "C8–Ir(s)": [2.29], "C20–Ir(s)": [2.2], "C22–Ir(s)": [2.2], "O27–Ir(s)": [2.12]}, "own_bonds_Å": {"Ir1–C2": 2.17, "Ir1–C5": 2.16, "C2–C5": 1.42, "Ir1–C8": 2.5, "Ir1–C11": 2.08, "C8–C11": 1.45, "C14–C18": 1.5, "Ir1–O19": 2.18, "C18–O19": 1.26, "C18–C20": 1.47, "C20–C22": 1.45, "C22–C23": 1.51, "Ir1–O27": 2.16, "C22–O27": 1.4}, "bader_charge_e": 0.02, "bader_charges_e": {"Ir1": 0.7, "C2": -0.1, "C5": -0.08, "C8": -0.18, "C11": -0.08, "C14": 0.01, "C18": 0.83, "O19": -1.08, "C20": -0.1, "C22": 0.43, "C23": 0.02, "O27": -0.95}, "work_function_eV": {"clean": 5.75, "with_it": 4.46}, "d_band_centre_of_the_bonded_atoms_when_clean_eV": -2.13, "largest_move_of_a_slab_atom_Å": 0.27, "wavenumbers_cm-1": "274i 52 69 80 105 117 121 134 142 159 167 173 196 211 231 233 256 264 287 296 374 399 404 413 483 489 513 552 582 587 654 752 781 795 819 847 897 910 921 952 964 965 981 983 994 1005 1074 1086 1137 1174 1177 1178 1196 1232 1328 1336 1346 1377 1398 1404 1407 1414 1422 1425 1461 1497 2762 2888 2925 2940 2973 3001 3003 3012 3030 3038 3042 3048 3061 3088 3121", "structure_Å": "Ir1 0.00 0.00 2.32; C2 0.83 -0.88 4.12; H3 0.81 -0.21 4.98; H4 0.37 -1.86 4.30; C5 1.85 -0.77 3.13; H6 2.16 -1.67 2.59; H7 2.63 -0.01 3.21; C8 -0.19 2.49 2.38; H9 -1.25 2.72 2.50; H10 0.44 3.36 2.10; C11 0.40 1.70 3.44; H12 1.47 1.84 3.63; H13 -0.20 1.65 4.36; C14 -4.30 -0.08 3.46; H15 -4.42 1.01 3.36; H16 -4.34 -0.33 4.53; H17 -5.13 -0.59 2.95; C18 -2.96 -0.51 2.93; O19 -1.99 0.26 3.16; C20 -2.86 -1.87 2.39; H21 -3.71 -2.47 2.73; C22 -1.65 -2.65 2.20; C23 -1.58 -3.98 2.92; H24 -0.82 -4.65 2.47; H25 -1.27 -3.80 3.97; H26 -2.55 -4.50 2.92; O27 -0.37 -2.11 2.07; Ir(s) 1.45 -0.06 0.07; Ir(s) -1.31 -0.01 -0.02; Ir(s) 0.06 2.29 0.11; Ir(s) -2.67 -2.42 0.27; Ir(s) 0.07 -2.43 0.02"}}, "notes": ["Whatever has over nine atoms other than H is in a wider cell than the rest. Each energy is taken against its own cell's clean slab.", "In RPBE the reactant lies above the free molecule at this structure, so that method's rates here mean little."], "doubts": ["Some of these results are doubtful; see the notes after them."], "notes_on_the_results": {"doubts": ["On PET-MAD the molecule broke as it landed in 23 of 112 tries, so it probably also has a faster way to split than this one."]}, "run_times": ["a search for a fragment's poses with the learned potential PET-MAD (177 atoms): 3,212 s on 16 vCPUs (AMD EPYC).", "a search for a step's saddles with the learned potential PET-MAD, 2 runs (177 atoms): 4,285 to 5,527 s each on 16 vCPUs (AMD EPYC).", "rev-vdW-DF2 search for a saddle and its ends in our DFT code, with the learned potential PET-MAD choosing the steps, 2 runs (177 atoms): 4,102 to 5,724 s each on 16 vCPUs (AMD EPYC).", "rev-vdW-DF2 relaxation of a slab in our DFT code (150 atoms): 177 s on 16 vCPUs (AMD EPYC).", "a run of our DFT code that needed more memory, 2 runs (150 to 177 atoms): 260 to 470 s each on 16 vCPUs (AMD EPYC).", "rev-vdW-DF2 single point on a slab in our DFT code, with a search for lower electronic states, 2 runs (150 to 177 atoms): 962 to 1,488 s each on 32 vCPUs (AMD EPYC, Intel Xeon).", "r²SCAN+rVV10 single point on a slab in our DFT code, with a search for lower electronic states, 2 runs (150 to 177 atoms): 475 to 815 s each on 16 vCPUs (AMD EPYC).", "optB88-vdW single point on a slab in our DFT code, with a search for lower electronic states, 2 runs (150 to 177 atoms): 189 to 321 s each on 16 vCPUs (AMD EPYC).", "RPBE single point on a slab in our DFT code, with a search for lower electronic states, 2 runs (150 to 177 atoms): 123 to 357 s each on 16 vCPUs (AMD EPYC).", "rev-vdW-DF2 single point on a slab in our DFT code, with a search for lower electronic states (150 atoms): 111 s on 16 vCPUs (AMD EPYC).", "searches for saddles and their ends with a learned potential, and not DFT (177 atoms): 31 s on one shared H100.", "rev-vdW-DF2 force constants of an adsorbate by finite differences in our DFT code, 5 runs (177 atoms): 2,224 to 3,183 s each on 16 vCPUs (AMD EPYC)."]}